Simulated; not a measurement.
{"formula": "BaTaSbS6", "space_group": "P312", "property": "Mössbauer parameters", "of": {"nucleus": "121Sb"}, "method": {"name": "r²SCAN+rVV10", "program": "dft", "known_error": "In our tests its isomer shifts missed 16 measured ones by 0.5 mm/s on average, and its quadrupole couplings missed 83 measured ones of various elements, three of them Sb's, by 10% in the median."}, "notes": ["The parameters are for atoms at rest. Velocities are for the γ ray of 37.13 keV. The coupling is eQVzz, for the ground level's tabulated quadrupole moment Q of −543 mb (Stone, IAEA, INDC(NDS)-0833, 2021).", "The isomer shift is against InSb, from the density at the nucleus by a straight line that is fitted to the measured shifts of 16 sites. In our tests that line put InSb itself at +0.47 mm/s, and not at zero. How well it ranks similar crystals hasn't been tested.", "Spin–orbit coupling is left out, which can move the gradients at and beside Ta and Sb. In our tests it moved some heavy elements' by next to nothing, and Bi's in Bi₂Se₃ by over half."], "caution": "The crystal's structure or ground state is in some doubt; see the notes after the results.", "structure": {"cell": {"a": 6.476, "c": 6.702}, "sites": [["Ba", "1a", 0, 0, 0], ["Ta", "1d", "1/3", "2/3", 0.5], ["Sb", "1f", "2/3", "1/3", 0.5], ["S", "6l", 0.0081, 0.3941, 0.7165]], "relaxed_in": "r²SCAN+rVV10", "starting_structure": "a calculated one from the Alexandria database"}, "values": {"sites": {"Sb": {"isomer_shift_mm_per_s": 2.34, "quadrupole_coupling_mm_per_s": 0.7, "Vzz_1e21_V_per_m2": -1.6, "asymmetry": 0, "Vzz_axis": "along c"}}}, "ground_state": {"method": "r²SCAN+rVV10", "program": "dft", "energy_above_hull_meV_per_atom": 97, "magnetic_order": "none"}, "notes_on_the_results": {"notes": ["By Löwdin's projections, Sb's valence shell holds 1.39 s and 2.41 p electrons, of which the p orbital along the axis of Vzz holds 0.81 electrons, and the two across it 0.80 each on average. These counts move charge from anions to cations, so they compare only between sites with like neighbours, and to about 0.03 electron. In our tests an imbalance of under 0.2 electron followed the gradient poorly. In a few test crystals an s electron was worth about −19 mm/s of shift, and a p electron +1.", "The remaining notes are on the crystal's structure and ground state.", "In r²SCAN+rVV10, a gap as narrow as this crystal's is often half the real one, or less."]}, "run_times": {"this_property": ["r²SCAN+rVV10 single point with electric field gradients (9 atoms, 192 k-points): 23 s on 4 vCPUs (AMD EPYC).", "r²SCAN+rVV10 single point (9 atoms, 192 k-points): 25 s on 4 vCPUs (AMD EPYC).", "Together these used 3.2 vCPU-minutes."]}}